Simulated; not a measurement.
{"formula": "FeNiAl5", "space_group": "Amm2", "property": "relaxed structure and formation energy", "method": {"name": "r²SCAN", "program": "dft", "known_error": "On alloys and other crystals with few anions or none in our tests, it missed measured formation enthalpies by 0.05 eV per atom and volumes by 1.5% on average. Its competing phases and elements may have used any of our builds. Put on one zero, their energies agreed within 0.13 meV per atom in nine of ten, but about one magnetic run in fifty ended in another state."}, "notes": ["A learned potential took the relaxation's first steps, and DFT finished it. No distortion of lower symmetry was looked for, except any that an order of spins or orbitals brings, so the crystal may be unstable against one.", "The hull is built from a list of measured and predicted phases of these elements, in the same method. Most of those were relaxed by a learned potential and then loosely by DFT, which in a few left the potential's cell as it was.", "In our tests the cohesive energies of 22 transition metals missed by 0.4 eV per atom on average, and a compound carries its elements' errors in proportion.", "The states at the Fermi level are averaged over about 0.1 eV.", "A label such as Fe1 counts that element's sites, in the structure's order.", "The formation energy is relative to ferromagnetic bcc Fe, ferromagnetic fcc Ni and fcc Al.", "Our list of phases has no other structure of this formula, so none was compared.", "The relaxed crystal is itself among the listed phases, one from the Materials Project.", "r²SCAN puts the magnetic metals Cr, Fe and Co too low in energy beside many of their compounds, so one that has been made can seem unstable, most of all where that element is among its competing phases. In our tests, the formation energies of CoSb, Co₂P, Zr₂Co, HfCo₂, FeGe, FeSi and Cr₃Si lay about 0.1 to 0.2 eV per atom above measured ones, but those of Pt's alloys with Cr or Fe (CrPt₃, FePt, FePt₃ and Fe₃Pt) lay about as far below."], "values": {"formation_energy_eV_per_atom": -0.32, "energy_above_hull_meV_per_atom": 44, "cohesive_energy_eV_per_atom": 4.22, "band_gap_eV": 0.0, "states_at_fermi_level_per_eV_per_atom": 0.19, "unenhanced_sommerfeld_coefficient_mJ_per_K2_per_mol_of_atoms": 0.45, "density_g_per_cm3": 4.31, "volume_Å3_per_atom": 13.72, "magnetic_order": "none", "dimensions_of_bonding": 3, "is_polar": true, "nearest_neighbours_Å": {"Fe–Al": 2.33, "Ni–Al": 2.41}, "neighbours": {"Fe1 and Fe2": "9 Al at 2.33 to 2.64 Å", "Fe3": "10 Al at 2.40 to 2.67 Å, 1 Ni at 2.89 Å and 1 Fe at 2.91 Å [icosahedron]", "Ni1": "10 Al (2 at 2.43, 4 at 2.52 and 4 at 2.70 Å) and 2 Fe at 2.89 Å [icosahedron]", "Ni2 and Ni3": "10 Al at 2.41 to 2.76 Å and 2 Ni at 2.84 to 2.91 Å [icosahedron]", "Al1": "3 Fe (2 at 2.40 and 1 at 2.64 Å) and 10 Al (4 at 2.72, 4 at 2.91 and 2 at 3.14 Å)", "Al2 and Al7": "2 Ni at 2.41 to 2.44 Å, 1 Fe at 2.57 to 2.59 Å and 8 Al at 2.72 to 3.02 Å", "Al3": "3 Fe (1 at 2.33 and 2 at 2.65 Å), 1 Ni at 2.54 Å and 8 Al at 2.58 to 3.02 Å", "Al4": "2 Fe at 2.51 Å, 4 Ni (1 at 2.52, 2 at 2.54 and 1 at 2.55 Å) and 6 Al (1 at 2.58, 2 at 2.63 and 3 at 2.64 Å) [icosahedron]", "Al5": "1 Fe at 2.35 Å, 3 Ni (1 at 2.52 and 2 at 2.68 Å) and 8 Al at 2.64 to 2.98 Å", "Al6": "2 Fe at 2.42 and 2.57 Å, 1 Ni at 2.43 Å and 10 Al at 2.69 to 3.19 Å", "Al8": "2 Fe at 2.33 and 2.67 Å, 2 Ni at 2.53 and 2.70 Å and 8 Al at 2.63 to 3.00 Å", "Al9": "2 Fe at 2.34 and 2.48 Å, 8 Al at 2.64 to 3.01 Å and 2 Ni at 2.74 and 2.76 Å"}, "lowest_mixture_of_other_formulas": [{"formula": "Fe4Al13", "space_group": "C2/m", "share_of_atoms": 0.607, "formation_energy_eV_per_atom": -0.221, "structure_is_from": "the Materials Project"}, {"formula": "Ni2Al3", "space_group": "P-3m1", "share_of_atoms": 0.298, "formation_energy_eV_per_atom": -0.64, "structure_is_from": "the Materials Project"}, {"formula": "NiAl3", "space_group": "Pnma", "share_of_atoms": 0.095, "formation_energy_eV_per_atom": -0.412, "structure_is_from": "the Materials Project"}], "energy_above_that_mixture_meV_per_atom": 44}, "structure": {"cell": {"a": 7.598, "b": 7.631, "c": 13.252}, "sites": [["Fe", "2a", 0, 0, 0], ["Fe", "2b", 0.5, 0, 0.3331], ["Fe", "4d", 0, 0.1907, 0.7305], ["Ni", "2a", 0, 0, 0.5417], ["Ni", "2b", 0.5, 0, 0.7949], ["Ni", "4e", 0.5, 0.1864, 0.6037], ["Al", "2a", 0, 0, 0.1993], ["Al", "2b", 0.5, 0, 0.1395], ["Al", "4c", 0.1852, 0, 0.8598], ["Al", "4c", 0.2468, 0, 0.6684], ["Al", "4c", 0.3084, 0, 0.4721], ["Al", "4d", 0, 0.2088, 0.4033], ["Al", "4e", 0.5, 0.2074, 0.9318], ["Al", "8f", 0.1898, 0.2049, 0.0718], ["Al", "8f", 0.3021, 0.2045, 0.2665]], "relaxed_in": "r²SCAN", "before_relaxation": {"source": "a calculated one from the Materials Project", "space_group": "Amm2", "cell": {"a": 7.668, "b": 7.698, "c": 13.335}, "sites": [["Fe", "2a", 0, 0, 0], ["Fe", "2b", 0.5, 0, 0.3327], ["Fe", "4d", 0, 0.1916, 0.7301], ["Ni", "2a", 0, 0, 0.5407], ["Ni", "2b", 0.5, 0, 0.7951], ["Ni", "4e", 0.5, 0.1874, 0.604], ["Al", "2a", 0, 0, 0.2006], ["Al", "2b", 0.5, 0, 0.1375], ["Al", "4c", 0.1858, 0, 0.8603], ["Al", "4c", 0.2461, 0, 0.6683], ["Al", "4c", 0.3084, 0, 0.4715], ["Al", "4d", 0, 0.2061, 0.4019], ["Al", "4e", 0.5, 0.2052, 0.9327], ["Al", "8f", 0.189, 0.2058, 0.0713], ["Al", "8f", 0.3032, 0.205, 0.2662]]}}, "notes_on_the_results": {"notes": ["No state is clearly lower than this one, of those found from 19 collinear starts. With the two compared states relaxed and with the full k-points, the best magnetic state is ferrimagnetic, with moments of up to 1.2 μB, and lies 13.7 meV per magnetic atom higher. The atoms that count as magnetic here are half of the Fe."]}, "run_times": {"relaxation_and_ground_state": ["The learned potential PET-OMat, first guess at the structure, which DFT may not use (28 atoms): 8 s on 4 vCPUs (Intel Xeon).", "r²SCAN single point (28 atoms, 3×3×3 k-mesh, spin-polarised): 77 s on 4 vCPUs (Intel Xeon).", "r²SCAN single point, 25 runs: from 11 s (28 atoms, 128 k-points, light settings) to 4.0 min (56 atoms, 96 k-points, spin-polarised, light settings) on 16 vCPUs (AMD EPYC), summing to 32 min.", "r²SCAN relaxation, 3 runs (28 atoms, spin-polarised): from 62 s (96 k-points, 8 steps) to 82 s (5×5×5 k-mesh, 6 steps) on 16 vCPUs (AMD EPYC), summing to 3.6 min.", "r²SCAN single point, 2 runs (28 atoms, 5×5×5 k-mesh, spin-polarised, light settings): 85 s to 5.0 min each on 16 vCPUs (AMD EPYC).", "r²SCAN single point with band energies (28 atoms, 120 k-points, bands at 122 k-points): 43 s on 16 vCPUs (AMD EPYC).", "Together these used 11 vCPU-hours."]}}